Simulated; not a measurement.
{"formula": "PbReO4Cl", "space_group": "Pmn2_1", "property": "Seebeck coefficient against doping and temperature", "of": {"carriers": "electrons"}, "method": {"name": "Boltzmann equation at a constant relaxation time, on HSE06's bands with spin–orbit coupling, as our own script fitted them to its levels and r²SCAN's", "program": "The DFT code and BoltzTraP2 26.3.1", "known_error": "In our only tests with gaps over 1 eV in r²SCAN, on three oxides and TiCoSb, whose gaps reach 2.2 eV, it fell short of all 14 measured coefficients, typically by a third. Our checks add no k-points between the lines that a note describes, so a value can occasionally be off by several times what they show, above all where many bands cross near an edge, as in a supercell."}, "notes": ["Each mass is that of one parabolic band with as many electrons and the same conductivity or Seebeck coefficient.", "The values without an axis are for grains of all orientations side by side.", "While one sign of carrier conducts, the coefficient depends on how the relaxation time changes with energy, and not on its length. The second set of values has scattering in proportion to the density of states, which in doped crystals missed measurements by more, nearly always falling short, and sometimes had the wrong sign.", "The highest power factor is sought among the dopings of 10¹⁷ to 10²¹ per cm³ that give the coefficient the carriers' own sign, and leave the Fermi level within 0.5 eV of the gap.", "Doping only moves the Fermi level in the static crystal's bands, which is crude at 10²¹ per cm³. Phonon drag and polarons are left out, and whether the crystal can be so doped or so heated isn't calculated.", "The remaining notes are on the crystal's structure and ground state.", "The gap in r²SCAN is typically 20 to 30% too narrow, by our tests.", "With spin–orbit coupling a gap in r²SCAN is usually too narrow, so it needn't be nearer the real one than the gap without."], "structure": {"cell": {"a": 5.718, "b": 9.446, "c": 4.516}, "sites": [["Pb", "2a", 0, 0.1774, 0], ["Re", "2a", 0, 0.6301, 0.0079], ["O", "2a", 0, 0.4559, 0.8926], ["O", "2a", 0, 0.6291, 0.3868], ["O", "4b", 0.2483, 0.2807, 0.3981], ["Cl", "2a", 0, 0.9632, 0.4337]], "relaxed_in": "r²SCAN", "starting_structure": "a measured one from the Crystallography Open Database"}, "values": {"net_doping_per_cm3": [1e+18, 1e+19, 1e+20, 1e+21], "seebeck_coefficient_microvolt_per_K": {"300 K": [-681, -483, -288, -104], "600 K": [-746, -548, -350, -154], "900 K": [-776, -578, -379, -180]}, "seebeck_coefficient_with_scattering_by_density_of_states_microvolt_per_K": {"300 K": [-613, -416, -228, -82], "600 K": [-718, -520, -324, -143], "900 K": [-761, -563, -365, -172]}, "seebeck_coefficient_by_axis_microvolt_per_K": {"a": {"300 K": [-685, -486, -291, -107], "600 K": [-750, -552, -354, -158], "900 K": [-778, -580, -382, -182]}, "b": {"300 K": [-658, -460, -266, -81], "600 K": [-722, -524, -326, -130], "900 K": [-756, -557, -359, -161]}, "c": {"300 K": [-715, -517, -321, -124], "600 K": [-764, -565, -366, -164], "900 K": [-793, -595, -396, -197]}}, "conductivity_over_relaxation_time_1e18_per_ohm_m_s": {"300 K": [0.011, 0.11, 1.1, 9.0], "600 K": [0.0083, 0.083, 0.82, 7.3], "900 K": [0.0067, 0.067, 0.67, 6.1]}, "conductivity_over_relaxation_time_by_axis_1e18_per_ohm_m_s": {"a": {"300 K": [0.024, 0.24, 2.4, 20], "600 K": [0.019, 0.19, 1.9, 17], "900 K": [0.016, 0.16, 1.5, 14]}, "b": {"300 K": [0.0069, 0.069, 0.66, 4.7], "600 K": [0.0043, 0.043, 0.42, 3.4], "900 K": [0.0031, 0.031, 0.31, 2.6]}, "c": {"300 K": [0.0019, 0.019, 0.19, 2.0], "600 K": [0.0017, 0.017, 0.17, 1.6], "900 K": [0.0015, 0.015, 0.15, 1.4]}}, "fermi_level_above_the_conduction_band_bottom_eV": {"300 K": [-0.14, -0.08, -0.02, 0.07], "600 K": [-0.34, -0.22, -0.1, 0.04], "900 K": [-0.56, -0.38, -0.2, 0.0]}, "conductivity_mass_in_electron_masses": {"300 K": [2.6, 2.6, 2.6, 3.1], "600 K": [3.4, 3.4, 3.4, 3.9], "900 K": [4.2, 4.2, 4.2, 4.6]}, "seebeck_mass_in_electron_masses": {"300 K": [4.3, 4.3, 4.3, 3.8], "600 K": [3.5, 3.5, 3.5, 3.2], "900 K": [3.0, 3.0, 2.9, 2.7]}, "highest_power_factor_over_relaxation_time_1e10_W_per_m_K2_s": {"300 K": 12, "600 K": 18, "900 K": 20}, "doping_at_that_power_factor_per_cm3": {"300 K": 4e+20, "600 K": 7e+20, "900 K": 9e+20}, "seebeck_coefficient_at_that_power_factor_microvolt_per_K": {"300 K": -172, "600 K": -186, "900 K": -193}, "gap_of_these_bands_eV": 4.18}, "ground_state": {"method": "r²SCAN", "program": "dft", "energy_above_hull_meV_per_atom": 0, "magnetic_order": "none"}, "notes_on_the_results": {"notes": ["The bands are r²SCAN's, corrected by a fit to HSE06's own levels at 38 k-points. Near the edges the fit misses a point that is left out of it by about 2 meV, on average.", "The bands have a gap of 4.18 eV, against a gap of 3.48 eV in r²SCAN with spin–orbit coupling.", "Within 0.3 eV of their bottom, the conduction bands have minima at a point near k = (0.32, 0, 0.01) (2 valleys, in one spin–orbit branch), at a point near k = (0.36, 0.5, 0.23) (4 valleys, in one spin–orbit branch, 0.10 eV higher) and at the zone-boundary point k = (0.5, 0.5, 0.5) (one valley, in one spin–orbit branch, 0.30 eV higher). Here k is in the reciprocal axes of the conventional cell. Valleys with a barrier of under 15 meV between them count as one. Where the coupling parts the spins, a valley that is named for a point may lie beside it. Where two bands cross, the interpolation can make the crossing look like a valley.", "The sums count the calculated bands' states within 1.2 eV of the band edges, with BoltzTraP2's limit on the Fermi function's argument (fd._FD_XMAX) set to 60. For the second set, our script finds the mean squared velocity at each energy in bins of 0.005 meV, on up to eight randomly shifted k-meshes.", "BoltzTraP2 interpolated the bands from 499 k-points that symmetry leaves distinct, and misses further points near the edges by about 1 meV. The crystal's lattice planes lie up to 9.4 Å apart, so each k-point near a band edge was put on a line of 12 across the zone, at right angles to those planes. As a check, the sums were repeated with lines of half as many, and with a Fourier series that is smoother from one line to the next, each time with other random shifts. That changes the given tables of Seebeck coefficients and conductivities by 2% or less, with a coefficient's size taken as at least 86 μV/K and at most 500."]}, "run_times": {"this_property": ["r²SCAN+SOC single point with band energies, 6 runs (14 atoms, 40 k-points): from 11 s (bands at 4 k-points) to 39 s (bands at 91 k-points) on 16 vCPUs (AMD EPYC), summing to 2.4 min.", "Gaussian-process model of a hybrid's correction to the bands, 3 runs: 2 s each on 4 vCPUs (AMD EPYC), summing to 6 s.", "HSE06+SOC single point with band energies, 2 runs (14 atoms, 18 k-points, light settings): 2.1 min (bands at 12 k-points) and 2.9 min (bands at 18 k-points) on 16 vCPUs (AMD EPYC).", "r²SCAN+SOC single point with band energies, 3 runs (14 atoms, 40 k-points): from 44 s to 46 s (both of those: bands at 103 k-points) on 16 vCPUs (Intel Xeon), summing to 2.2 min.", "BoltzTraP2, band interpolation and Boltzmann transport, 3 runs (14 atoms, 28 bands): from 42 s (283 irreducible k-points) to 48 s (499 irreducible k-points) on 4 vCPUs (AMD EPYC), summing to 2.3 min.", "BoltzTraP2, band interpolation and search for valleys (14 atoms, 28 bands, 197 irreducible k-points): 4 s on 4 vCPUs (AMD EPYC).", "Together these used 2.8 vCPU-hours."]}}